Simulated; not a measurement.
{"material": "amorphous SiO₂/largely crystalline HfO₂ with an oxide layer of 75% V and 25% Y", "family": "dipole layers between amorphous silica and largely crystalline hafnia", "design": {"dopant": "V", "codopant": "Y", "share": 25}, "added_cations_1e14_per_cm2": {"V": 5.44, "Y": 1.81}, "method": "Learned potentials made this structure. NEP89 quenched the two films, and PET-MAD relaxed them, and then, with every mass set to 25 u, melted the middle of the stack at 5000 K, held it at 3200 K for 4.5 ps, cooled it to 1400 K in 9 ps and then to 100 K, and relaxed it. r²SCAN at 500 eV (PAW, Γ point, dipole correction) then relaxed it for up to 12 steps, towards 0.12 eV/Å. Atoms tagged 0 stayed where the potentials put them, and those tagged 2 moved as one body. The undoped stacks' and crystalline oxides' values were calculated beforehand in the DFT code, with the same PAW files. A threshold shift is the vacuum step of a blank, which is the same stack with a layer of HfO₂, less this stack's.", "check_against_measurements": "This method missed its check: for six elements, differences between mean shifts were 0.32 V off, where 0.25 was allowed and predicting no change gives 0.44. That supports a large change's direction, and not its size. The other quantities are unchecked. No measured shift was compared for V. Measured with Y alone, in other stacks: −0.14 V for 0.1 nm of its oxide, and −0.22 V for 0.7 nm (Zheng et al., IEEE Transactions on Electron Devices, 2022).", "limits": "There is no silicon channel, gate metal or fixed charge, and the layer was put at the interface by hand. The potentials have no explicit long-range electrostatics. PET-MAD's energies favour large dipoles more than r²SCAN's do, so it probably exaggerates differences between layers. The slab's free faces can set its gap. The melt's height is fixed by an assumed volume for each oxide, which the added thickness mostly repeats.", "note": "This is one small glass. Its step scatters from glass to glass by 0.6 to 1.2 V, depending on the layer, so only the mean of many is a prediction. A state's shares are as the DFT code divides it among the atoms, and another division would give other shares.", "zero_of_the_shifts": "The blank only adds HfO₂ to HfO₂, which should shift nothing, yet its vacuum step lies 0.26 ± 0.05 V from that of the stack with no layer, for an unknown cause. So the zero of these shifts is unsure by about that much, and those from the blank were mostly more negative than the measured ones.", "threshold_shift_of_all_cells_V": {"mean": -0.318, "standard_error": 0.074, "cells": 126, "mean_from_the_stack_with_no_layer": -0.05}, "r2SCAN": {"vacuum_step_hafnia_less_silica_eV": -2.626, "slab_gap_eV": 1.276, "highest_filled_state_shares": {"O": 0.95, "Si": 0.04, "Hf": 0.0, "V": 0.0, "Y": 0.01}, "lowest_empty_state_shares": {"O": 0.28, "Si": 0.0, "Hf": 0.03, "V": 0.69, "Y": 0.0}, "threshold_shift_V": 0.835, "largest_force_left_eV_per_angstrom": 0.1, "dopants": {"V": {"effective_coordination_number": 3.76, "oxygen_bond_angstrom": 1.699, "share_of_its_oxygens_on_Si": 0.1, "share_of_its_oxygens_on_Hf": 0.48}, "Y": {"effective_coordination_number": 5.01, "oxygen_bond_angstrom": 2.228, "share_of_its_oxygens_on_Si": 0.55, "share_of_its_oxygens_on_Hf": 0.0}}, "Si_O_Si_bridges": 45, "oxygens_on_one_Si": 6, "O_O_bonds": 0}, "structure_from_the_learned_potentials": {"cell_angstrom": [10.5, 10.5, 30.0], "elements": "O O Si O Si O Si O O O O Si O Si O O Si O O O O O O Si O O O O Si O O O Si Si Si O O Si O O Si O Si O O Si Si O O Si O Si Si O Si Si O O O O O O O O O O O Si O O Si Si Hf O O Hf O Hf Hf O O O O O O Hf O Hf O O O O O Hf Hf O Hf Hf O O Hf Hf O O Hf Hf Hf O O Hf O Hf O O O O O O Hf Hf O O O Hf O Hf O O O O O O O O O O O O Hf O O O Hf Hf O V V O O O Y O O O O O O V O O V O O O V Y O V O O", "tags": "11100011000100101010111111001111011110100100110001010000101110011011010122222211221222221121222212211121121121211122221212121121112111112112112111111111111111111111111111", "positions_angstrom": [[10.248, 3.765, 19.813], [3.726, 5.8, 9.872], [0.516, 6.15, 10.929], [10.055, 2.446, 9.127], [4.059, 4.326, 6.177], [10.076, 6.903, 7.969], [4.418, 6.913, 10.848], [7.959, 1.537, 12.715], [9.13, 8.247, 6.09], [6.52, 6.773, 7.932], [8.006, 0.011, 6.022], [5.253, 0.797, 11.676], [5.602, 4.932, 6.111], [1.937, 6.441, 5.869], [1.218, 7.238, 9.902], [5.473, 0.71, 6.76], [6.697, 5.591, 12.093], [7.048, 4.171, 8.164], [7.434, 6.956, 12.505], [9.766, 10.467, 7.875], [9.099, 0.484, 10.385], [6.61, 0.365, 10.884], [5.487, 7.818, 10.008], [2.937, 1.596, 9.639], [5.219, 3.633, 9.744], [9.887, 7.066, 11.698], [3.003, 5.303, 5.331], [2.064, 6.485, 7.494], [8.061, 0.308, 11.607], [7.151, 4.25, 12.887], [2.766, 3.223, 9.782], [5.998, 8.78, 18.849], [3.913, 1.186, 6.604], [8.48, 7.848, 11.588], [6.778, 4.038, 9.709], [5.112, 10.312, 12.898], [10.201, 5.029, 9.962], [9.46, 9.825, 6.385], [7.001, 5.426, 10.502], [7.665, 1.368, 8.217], [1.809, 9.397, 6.127], [8.063, 7.943, 9.996], [6.841, 5.403, 7.109], [6.835, 9.361, 8.136], [8.423, 9.344, 12.221], [9.598, 3.554, 10.262], [6.793, 7.977, 8.991], [0.389, 10.054, 5.601], [3.007, 0.001, 5.894], [1.585, 1.033, 12.075], [3.948, 2.685, 5.885], [3.814, 4.329, 9.239], [1.074, 7.456, 8.33], [0.328, 6.162, 5.564], [9.141, 1.09, 8.891], [9.542, 6.713, 6.442], [10.323, 10.154, 14.994], [3.537, 4.511, 7.658], [4.168, 0.998, 10.494], [5.468, 2.344, 12.323], [7.979, 3.161, 10.31], [3.166, 1.264, 8.049], [1.465, 8.93, 7.69], [1.563, 5.463, 11.924], [3.459, 7.761, 11.745], [2.218, 7.992, 5.365], [8.33, 8.749, 17.239], [6.854, 2.66, 13.109], [8.254, 5.712, 6.329], [1.637, 1.005, 10.431], [6.946, 0.243, 7.266], [0.306, 2.841, 12.982], [9.722, 8.748, 24.231], [2.718, 2.251, 22.663], [7.967, 4.655, 24.658], [7.971, 0.841, 23.143], [9.717, 2.253, 22.66], [4.469, 0.841, 23.146], [4.046, 5.056, 18.888], [2.862, 9.04, 19.0], [2.719, 7.499, 22.646], [0.97, 9.893, 24.663], [0.905, 6.328, 20.961], [7.973, 9.897, 24.664], [9.721, 4.972, 22.844], [6.221, 8.75, 24.235], [6.219, 10.226, 22.854], [0.972, 6.087, 23.126], [8.643, 4.904, 17.733], [4.747, 3.432, 20.092], [4.467, 9.897, 24.669], [1.014, 1.304, 20.905], [9.725, 7.499, 22.644], [2.721, 3.504, 24.244], [6.22, 3.508, 24.239], [7.968, 2.211, 24.615], [2.894, 2.376, 20.522], [9.719, 3.506, 24.242], [9.722, 10.226, 22.848], [7.07, 6.323, 16.113], [4.517, 10.073, 19.455], [8.775, 6.907, 16.861], [4.472, 2.209, 24.62], [4.494, 1.01, 21.057], [6.215, 7.478, 20.445], [0.97, 0.84, 23.142], [9.637, 2.083, 20.487], [9.629, 0.625, 19.06], [0.97, 7.451, 24.602], [9.641, 7.617, 20.561], [0.971, 4.649, 24.66], [0.768, 5.235, 19.039], [0.86, 4.745, 17.036], [4.522, 8.768, 20.935], [6.22, 4.973, 22.838], [7.973, 7.457, 24.597], [6.216, 2.252, 22.659], [2.722, 4.97, 22.846], [2.673, 7.655, 20.486], [7.971, 6.09, 23.124], [4.897, 7.735, 15.043], [4.472, 4.654, 24.66], [7.963, 6.436, 21.036], [2.72, 8.748, 24.234], [2.876, 1.024, 19.069], [7.813, 10.042, 18.569], [0.966, 2.206, 24.616], [4.419, 6.278, 20.774], [8.118, 8.869, 20.212], [1.801, 1.277, 16.498], [6.222, 7.502, 22.645], [9.909, 3.492, 11.847], [2.336, 4.081, 19.776], [3.473, 3.47, 17.535], [7.5, 0.907, 16.809], [6.282, 5.714, 19.072], [4.474, 7.456, 24.597], [6.352, 3.417, 17.391], [6.214, 2.142, 20.567], [2.72, 10.224, 22.85], [2.513, 6.4, 18.918], [0.811, 8.898, 20.505], [4.471, 6.088, 23.125], [1.162, 10.296, 19.097], [1.924, 2.699, 12.534], [3.214, 2.294, 16.36], [6.352, 1.968, 16.334], [2.291, 9.117, 15.291], [4.772, 1.271, 16.422], [10.016, 6.399, 15.391], [3.2, 4.604, 13.107], [9.909, 6.818, 18.721], [6.666, 2.503, 14.739], [7.931, 1.13, 21.099], [7.698, 3.351, 19.786], [4.918, 5.087, 14.584], [2.402, 10.454, 12.802], [7.271, 4.424, 18.487], [4.501, 5.976, 17.18], [3.18, 3.013, 14.905], [0.639, 5.086, 15.371], [6.166, 0.839, 19.049], [0.14, 3.646, 14.384], [0.601, 9.421, 17.476], [5.33, 6.281, 15.686], [3.652, 8.923, 13.53], [2.041, 5.638, 14.738], [1.112, 10.11, 15.913], [5.069, 5.828, 12.032], [0.094, 1.233, 12.753]]}, "structure_after_r2SCAN": {"cell_angstrom": [10.5, 10.5, 30.0], "elements": "O O Si O Si O Si O O O O Si O Si O O Si O O O O O O Si O O O O Si O O O Si Si Si O O Si O O Si O Si O O Si Si O O Si O Si Si O Si Si O O O O O O O O O O O Si O O Si Si Hf O O Hf O Hf Hf O O O O O O Hf O Hf O O O O O Hf Hf O Hf Hf O O Hf Hf O O Hf Hf Hf O O Hf O Hf O O O O O O Hf Hf O O O Hf O Hf O O O O O O O O O O O O Hf O O O Hf Hf O V V O O O Y O O O O O O V O O V O O O V Y O V O O", "tags": "11100011000100101010111111001111011110100100110001010000101110011011010122222211221222221121222212211121121121211122221212121121112111112112112111111111111111111111111111", "positions_angstrom": [[9.731, 3.09, 19.718], [3.708, 5.755, 9.896], [0.455, 6.151, 10.905], [10.055, 2.446, 9.127], [4.059, 4.326, 6.177], [10.076, 6.903, 7.969], [4.418, 6.882, 10.846], [7.934, 1.528, 12.691], [9.13, 8.247, 6.09], [6.52, 6.773, 7.932], [8.006, 0.011, 6.022], [5.212, 0.749, 11.706], [5.602, 4.932, 6.111], [1.937, 6.441, 5.869], [1.196, 7.228, 9.903], [5.473, 0.71, 6.76], [6.666, 5.547, 12.102], [7.048, 4.171, 8.164], [7.42, 6.905, 12.508], [9.766, 10.467, 7.875], [9.049, 0.45, 10.362], [6.562, 0.312, 10.912], [5.481, 7.787, 10.004], [2.925, 1.554, 9.634], [5.196, 3.587, 9.725], [9.869, 7.072, 11.712], [3.003, 5.303, 5.331], [2.064, 6.485, 7.494], [8.033, 0.275, 11.596], [7.083, 4.216, 12.954], [2.751, 3.187, 9.812], [5.468, 8.156, 18.736], [3.913, 1.186, 6.604], [8.449, 7.823, 11.597], [6.751, 4.0, 9.696], [5.051, 10.286, 12.949], [10.11, 5.037, 9.966], [9.46, 9.825, 6.385], [6.986, 5.366, 10.523], [7.665, 1.368, 8.217], [1.809, 9.397, 6.127], [8.051, 7.915, 10.006], [6.841, 5.403, 7.109], [6.835, 9.361, 8.136], [8.366, 9.316, 12.226], [9.547, 3.546, 10.238], [6.793, 7.977, 8.991], [0.389, 10.054, 5.601], [3.007, 0.001, 5.894], [1.515, 0.866, 12.002], [3.948, 2.685, 5.885], [3.793, 4.295, 9.234], [1.074, 7.456, 8.33], [0.328, 6.162, 5.564], [9.141, 1.09, 8.891], [9.542, 6.713, 6.442], [10.093, 9.701, 14.637], [3.537, 4.511, 7.658], [4.129, 0.964, 10.53], [5.425, 2.304, 12.335], [7.942, 3.11, 10.291], [3.166, 1.264, 8.049], [1.465, 8.93, 7.69], [1.498, 5.42, 11.867], [3.463, 7.742, 11.742], [2.218, 7.992, 5.365], [7.925, 8.222, 17.183], [6.807, 2.616, 13.123], [8.254, 5.712, 6.329], [1.626, 0.891, 10.368], [6.946, 0.243, 7.266], [0.113, 2.571, 12.901], [9.156, 8.092, 24.119], [2.152, 1.595, 22.551], [7.401, 3.999, 24.546], [7.404, 0.184, 23.031], [9.15, 1.597, 22.548], [3.903, 0.184, 23.034], [3.526, 4.458, 18.766], [2.288, 8.41, 18.919], [2.152, 6.842, 22.534], [0.404, 9.236, 24.551], [0.341, 5.665, 20.868], [7.407, 9.241, 24.552], [9.154, 4.315, 22.732], [5.654, 8.093, 24.123], [5.652, 9.569, 22.742], [0.405, 5.43, 23.014], [8.2, 4.388, 17.766], [4.187, 2.806, 20.016], [3.9, 9.24, 24.557], [0.469, 0.661, 20.8], [9.159, 6.843, 22.532], [2.154, 2.848, 24.132], [5.653, 2.851, 24.127], [7.401, 1.555, 24.503], [2.344, 1.745, 20.39], [9.152, 2.849, 24.13], [9.155, 9.569, 22.736], [6.639, 5.84, 16.195], [3.962, 9.423, 19.317], [8.399, 6.383, 16.805], [3.905, 1.553, 24.508], [3.931, 0.356, 20.932], [5.677, 6.853, 20.338], [0.404, 0.184, 23.03], [9.074, 1.433, 20.4], [9.079, -0.04, 19.008], [0.404, 6.794, 24.49], [9.093, 7.011, 20.47], [0.404, 3.993, 24.548], [0.223, 4.59, 18.955], [0.434, 4.19, 16.967], [3.98, 8.134, 20.809], [5.654, 4.316, 22.726], [7.406, 6.8, 24.485], [5.649, 1.595, 22.547], [2.155, 4.313, 22.734], [2.112, 7.012, 20.386], [7.404, 5.433, 23.012], [4.655, 7.608, 15.257], [3.905, 3.997, 24.548], [7.424, 5.788, 20.922], [2.153, 8.091, 24.122], [2.314, 0.421, 18.916], [7.266, 9.458, 18.49], [0.399, 1.55, 24.504], [3.861, 5.644, 20.701], [7.55, 8.233, 20.127], [1.586, 0.919, 15.968], [5.656, 6.846, 22.533], [9.85, 3.424, 11.817], [1.804, 3.428, 19.592], [3.133, 2.927, 17.374], [7.172, 0.427, 16.759], [5.739, 5.095, 19.031], [3.907, 6.8, 24.485], [5.941, 2.868, 17.361], [5.644, 1.507, 20.438], [2.154, 9.568, 22.738], [1.97, 5.772, 18.838], [0.253, 8.256, 20.41], [3.904, 5.432, 23.013], [0.626, 9.692, 19.007], [1.745, 2.528, 12.503], [3.002, 1.897, 16.034], [6.111, 1.532, 16.18], [2.016, 8.665, 15.124], [4.539, 0.848, 16.089], [9.62, 5.917, 15.314], [3.039, 4.442, 12.961], [9.474, 6.288, 18.628], [6.63, 2.328, 14.744], [7.349, 0.466, 20.98], [7.177, 2.739, 19.761], [4.561, 5.022, 14.511], [2.324, 10.343, 12.824], [6.816, 3.865, 18.48], [4.023, 5.582, 17.181], [3.135, 2.77, 14.68], [0.277, 4.625, 15.314], [5.587, 0.235, 18.9], [-0.203, 3.186, 14.368], [0.235, 9.18, 17.212], [4.927, 6.054, 15.766], [3.621, 8.827, 13.552], [1.686, 5.151, 14.698], [0.834, 9.727, 15.618], [5.051, 5.8, 12.034], [-0.034, 0.986, 12.57]]}, "run_times": ["melt and quench of 2 cells with the learned potential PET-MAD, 64 runs (170 atoms): 2,615 to 6,395 s each on 4 vCPUs (AMD EPYC, Intel Xeon).", "r²SCAN relaxation, 128 runs (170 atoms): 99 to 728 s each on 16 vCPUs (AMD EPYC, Intel Xeon).", "HSE06 single point, 4 runs (170 atoms): 606 to 1,028 s each on 16 vCPUs (AMD EPYC, Intel Xeon)."]}